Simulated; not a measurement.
{"formula": "As2S3", "space_group": "P2_1/c", "property": "point defect", "of": {"defect": "S vacancy", "site": ["S", "4e", 0.3865, 0.6222, 0.9007]}, "method": {"name": "DD-RSH-CAM supercell at one k-point, with the atoms held where r²SCAN+rVV10 left them after a search in PBEsol, and corrected for its size", "program": "VASP 6.6.1, with our DFT code for the band gap and the permittivities, and pydefect 0.10.1 for the correction", "known_error": "Seven anion vacancies' levels were 0.2 eV from measured ones on average."}, "notes": ["Charges from +2 to −2 were calculated, in a supercell of 60 atoms whose images lie 9.6 Å apart. There, at one mean-value k-point, away from Γ, VASP relaxed 15 defect structures with PBEsol, and then, with r²SCAN+rVV10, the best at each charge that the defect held. A relaxation stops, often at its first step in the second functional, once it is predicted to gain under 4 meV more in the first or 8 meV in the second, and that gain is counted. One that runs out of steps may have up to 50 meV left. The size correction (after Kumagai and Oba) uses a static permittivity of 5.7 to 12.7 by axis. Of three sites it is on the one that is lowest at a charge of +2, by 0.01 and 0.03 eV in PBEsol. Its other charges were started only there, and on another site its levels may differ.", "Only the nearest neighbours are listed, so longer bonds may be left out.", "The remaining notes are on the crystal's structure and ground state.", "The gap in r²SCAN+rVV10 is typically 20 to 30% too narrow, by our tests."], "caution": "Some of these results are doubtful; see the notes after them.", "structure": {"cell": {"a": 4.28, "b": 9.634, "c": 12.196, "beta": 110.07}, "sites": [["As", "4e", 0.0992, 0.3075, 0.2342], ["As", "4e", 0.3762, 0.179, 0.0129], ["S", "4e", 0.0569, 0.7061, 0.1224], ["S", "4e", 0.1672, 0.1028, 0.1517], ["S", "4e", 0.3865, 0.6222, 0.9007]], "relaxed_in": "r²SCAN+rVV10", "starting_structure": "a measured one from the Crystallography Open Database"}, "values": {"host_band_gap_eV": 3.03, "stable_charges": [2, 0, -2], "further_charges_may_be_stable": true, "transition_levels": [{"charges": "+2/0", "above_valence_band_eV": 0.73, "below_conduction_band_eV": 2.3}, {"charges": "0/-2", "above_valence_band_eV": 2.48, "below_conduction_band_eV": 0.55}]}, "ground_state": {"method": "r²SCAN+rVV10", "program": "our DFT code", "energy_above_hull_meV_per_atom": 0, "magnetic_order": "none"}, "notes_on_the_results": {"notes": ["VASP then ran DD-RSH-CAM on five of the defect's structures and on the perfect cell, with the atoms held. Those are the states that were stable in r²SCAN or might become so, and the hybrid hasn't tested any other charge. The valence-band top is the perfect cell's highest level, moved by r²SCAN's step from its k-point to the true top, and the gap of 3.0 eV is DD-RSH-CAM's by our DFT code. DD-RSH-CAM's share of exact exchange falls from 100% at short range to 14% at long range, which is the inverse of the crystal's electronic permittivity, and is half way between at 0.4 Å.", "As the Fermi level rises through the gap, the defect's charge goes from +2 to 0, then −2. (+2/0) lies 0.73 eV above the valence-band top and 2.30 eV below the conduction-band bottom. It takes more than one electron at once (negative U), and there the charge +1 lies 0.28 eV higher. (0/−2) lies 2.48 eV above the valence-band top and 0.55 eV below the conduction-band bottom. It takes more than one electron at once (negative U), and there the charge −1 lies 0.13 eV higher.", "Counting from the valence-band top, the study from r²SCAN+rVV10's energies, in HSE06's gap of 2.7 eV, has (+2/0) at 0.45 eV; (0/−2) at 2.23 eV. That puts (+2/0) 2.27 eV and (0/−2) 0.49 eV below HSE06's conduction-band bottom.", "At a charge of +2, one As atom nearby moves 1.0 Å away from the site, and then has 3 S at 2.24 to 2.60 Å, while one other As atom moves 0.8 Å away from the site. At a charge of 0, its 2 nearest As (at first 2.26 Å away) move by up to 0.6 Å inwards. At a charge of −2, its 2 nearest As (at first 2.26 Å away) move by 0.3 to 0.7 Å inwards.", "The study in r²SCAN has these doubts, which the hybrid hasn't tested. With the Fermi level at the conduction-band bottom, As on S's site and a distant vacancy of As together cost 0.9 eV less, so there this vacancy may turn into such a pair."]}, "run_times": {"this_property": ["Our DFT code, r²SCAN DFPT permittivity and Born charges with their ground state (20 atoms, 45 k-points, 45-point k-mesh for the density and further k-points of its own for the field's response): 67 s on 16 vCPUs (AMD EPYC).", "Our DFT code, RPA@r²SCAN dielectric matrix at one q-point with its ground state (20 atoms, 2 k-points, 1,970 empty bands, 150 eV screening cutoff): 2.2 min on 16 vCPUs (Intel Xeon).", "Our DFT code, DD-RSH-CAM single point (20 atoms, 24 k-points): 3.2 min on 16 vCPUs (AMD EPYC).", "Our DFT code, DD-RSH-CAM's screened stand-in single point with band energies (20 atoms, 24 k-points, bands at 1 k-point): 3.7 min on 16 vCPUs (AMD EPYC).", "Our DFT code, r²SCAN single point (20 atoms, 20 k-points): 9 s on 4 vCPUs (AMD EPYC).", "Our DFT code, r²SCAN single point (20 atoms, 84 k-points): 10 s on 16 vCPUs (AMD EPYC).", "Our DFT code, r²SCAN single point with band energies, 4 runs (20 atoms): from 6 s (20 k-points, bands at 37 k-points) to 14 s (20 k-points, bands at 72 k-points) on 16 vCPUs (AMD EPYC), summing to 38 s.", "Our DFT code, HSE06 single point with band energies (20 atoms, 24 k-points, bands at 1 k-point): 3.0 min on 16 vCPUs (AMD EPYC).", "Our DFT code, r²SCAN DFPT Γ-point phonons, permittivity and Born charges with their ground state (20 atoms, 45 k-points, 45-point k-mesh for the density and further k-points of its own for the field's response): 2.1 min on 16 vCPUs (AMD EPYC).", "pydefect, finite-size charge corrections, 20 runs: 2 to 3 s each on 4 vCPUs (AMD EPYC), summing to 57 s.", "Its runs, timed or not, include those on the perfect crystal, and the semilocal search for the defect's structures."]}}